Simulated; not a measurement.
{"property": "migration barrier of a dopant or an impurity", "host": "BN", "host_structure": "hexagonal", "guest": "Cu", "defect": "interstitial Cu", "charge": 1, "unpaired_electrons": 0, "choice_of_charge": "A rough first look in r²SCAN tried the charges +2, +1 and 0, and set aside +2, for which it had no lowest form that held its carriers. This one was taken as the lowest of the rest over part of the gap. It needn't be the stable one at a given Fermi level.", "definition": "The highest point of the lowest path that was found on which the guest can travel without end in at least one direction, counted from the defect's lowest form (a form is a relaxed local minimum), at a fixed charge and spin. As for diffusion in equilibrium, the path needn't pass through that form, though a guest that starts there has to get out of it first. The guest may take a host atom's site while that atom stays beside it (within 3.3 Å for the lowest form, unless the path has a lower one, and about 4.7 Å on the way, or 0.3 Å more in the larger cell). It leaves out the energy to form the defect, and any trapping at others.", "method": "Plane-wave PAW DFT in our DFT code, on the host's measured lattice (Wyckoff, Crystal Structures, volume 1, 1963), with the supercell fixed and all atoms free, but for one far atom in each layer, whose two coordinates along the layer were fixed to keep the layers in register. Forms were relaxed from many starts and joined by climbing-image elastic bands, in r²SCAN at 420 eV, in 128 sites with one mean-value k-point. The search then went on from its low forms and hops in 432 sites with the Γ point. In all it took 50 relaxations and 34 bands in r²SCAN. r²SCAN's barrier is from single points on the deciding structures, at 520 eV with one mean-value k-point. HSE06's adds to each of those the change from r²SCAN to HSE06 in the 128-site cell, where both relaxed the forms and the bands. HSE06 had no search of its own. The barrier has no spin polarisation. Single points at 420 eV, with the searches' k-points, then tested the lowest form and the highest saddle against r²SCAN's triplet and, if that lay under 2.5 eV above, against a start with opposite spins. Warnings about magnetism can come from those. A charged cell has a uniform background, and no correction, which would nearly cancel in a barrier. There is no zero-point, thermal, spin–orbit or added dispersion term.", "known_errors": "Against measured barriers of interstitials, r²SCAN missed 13 in covalent semiconductors, mostly silicon, by 0.11 eV on average (at worst 0.75 too low); 5 of H, Li and He in TiO₂, SnO₂ and In₂O₃ by 0.42 eV on average (at worst 1.15 too low); and 10 loosely measured ones, most in nitrides, by 0.43 eV on average (at worst 1.15 too low). HSE06 did about as well. None was of a halogen or in HfO₂, ZrO₂ or Al₂O₃, and a measured barrier can include trapping or be along a harder direction. The search can miss a lower form or path. A second one, with other random starts and twice the effort, moved 3 of 97 barriers by over 0.1 eV. VASP, on the same structures, came within 0.02 eV of 18 r²SCAN barriers of closed-shell defects in hosts with a gap, on average, and 0.11 at worst.", "doubts": ["Some of these results are doubtful; see the notes after them."], "migration_barrier_eV": {"r2SCAN": 0.06, "HSE06": 0.04}, "r2SCAN_barrier_is_for_travel": "within the (0 0 1) plane", "directions": {"about": "These are r²SCAN's as relaxed, and those by extent count from form A. Directions and planes are in the conventional cell, and stand for their equivalents, which together may span more dimensions than one path does. All but the lowest had a lighter search, and so are upper bounds.", "r2SCAN_barriers_by_extent_of_travel_eV": {"within the (0 0 1) plane": 0.06}}, "path": {"about": "Structures and energies here are r²SCAN's as relaxed, before the final single points, and energies count from form A. A letter stands for all of a form's copies by symmetry, and a hop may be taken either way. Up to five of the lowest forms are listed, with those on the path. Other atoms than those named may lie well off their sites.", "forms": {"A": {"r2SCAN_energy_eV": 0.0, "is": "Cu between the sites. Nearest to the guest are 2 N at 1.96 Å and 2 B at 2.13 Å."}}, "hops": [{"hop": 1, "between": ["A", "A"], "largest_moves": "Cu by 2.1 Å", "r2SCAN_energies_along_it_eV": [0.01, 0.06, 0.0, 0.04, 0.04, 0.01], "is_the_highest": true}], "a_sequence_of_hops_that_repeats": [1], "at_the_highest_saddle": "Nearest to the guest are 1 N at 1.97 Å, 1 B at 2.07 Å, 2 N at 2.19 Å and 2 B at 2.30 Å."}, "r2SCAN_as_relaxed_by_sites_in_the_supercell_eV": {"128": 0.06, "432": 0.06}, "structures": {"about": "The cells are the host's measured ones. The atoms are those within 4.5 Å of the guest, in Å from it, as r²SCAN relaxed them. The saddle needn't lie beside the lowest form.", "space_group": "P6_3/mmc (194)", "conventional_cell_ang": [[2.504, 0.0, 0.0], [-1.252, 2.169, 0.0], [0.0, 0.0, 6.661]], "supercell_ang": [[15.024, 0.0, 0.0], [-7.512, 13.011, 0.0], [0.0, 0.0, 19.983]], "lowest_form": ["Cu 0.00 0.00 0.00", "N 0.61 -0.35 -1.83", "N -0.61 0.35 1.83", "B -0.67 0.39 -1.99", "B 0.67 -0.39 1.99", "B 0.62 -1.83 -1.81", "B -1.89 -0.38 1.81", "B 1.89 0.38 -1.81", "B -0.61 1.83 1.81", "N -1.90 -0.35 -1.93", "N 0.64 -1.82 1.93", "N -0.64 1.83 -1.93", "N 1.91 0.36 1.93", "N -0.64 -2.52 -1.80", "N -1.87 -1.82 1.80", "N 1.87 1.82 -1.80", "N 0.64 2.53 1.80", "B -1.90 -1.81 -1.84", "B -0.62 -2.55 1.85", "B 0.62 2.55 -1.85", "B 1.90 1.81 1.85", "N 1.87 -2.52 -1.73", "N -3.12 0.36 1.74", "N 3.12 -0.35 -1.74", "N -1.87 2.53 1.74", "B 1.90 -2.55 1.84", "B -3.16 0.37 -1.84", "B -1.90 2.55 -1.84", "B 3.16 -0.37 1.84", "B 3.12 -1.80 -1.72", "B -3.12 1.81 1.72", "N 3.15 -1.81 1.81", "N -3.14 1.82 -1.80", "B -0.64 -3.98 -1.73", "B -3.13 -2.54 1.73", "B 3.13 2.54 -1.73", "B 0.64 3.98 1.73", "N -0.62 -3.98 1.76", "N -3.14 -2.52 -1.76", "N 0.62 3.98 -1.76", "N 3.14 2.53 1.76"], "highest_saddle": ["Cu 0.00 0.00 0.00", "N -0.54 0.31 -1.87", "B -0.58 0.34 1.96", "N 0.69 1.04 1.80", "N -0.55 -1.12 1.80", "B 0.74 1.06 -1.91", "B -0.55 -1.17 -1.91", "B 1.97 0.31 1.78", "B 0.71 -1.87 1.78", "N 1.97 0.31 -1.88", "N 0.72 -1.87 -1.88", "B -1.82 1.05 -1.82", "N -1.82 1.05 1.91", "N 1.96 -1.13 1.77", "B 1.98 -1.14 -1.87", "B 0.70 2.51 1.74", "B -1.82 -1.86 1.74", "N 0.71 2.49 -1.85", "N -1.80 -1.87 -1.85", "N -1.79 2.48 -1.78", "N -3.05 0.31 -1.78", "B -1.81 2.50 1.80", "B -3.07 0.32 1.80", "N -0.56 3.21 1.74", "N -3.06 -1.12 1.74", "B -0.54 3.21 -1.80", "B -3.05 -1.14 -1.80", "N 3.20 1.04 1.70", "N 0.70 -3.30 1.70", "B 3.23 1.04 -1.81", "B 0.71 -3.32 -1.81", "B 3.22 -1.86 1.70", "N 1.95 3.21 1.68", "N -1.80 -3.29 1.68", "N 3.22 -1.86 -1.79", "B 1.97 3.21 -1.79", "B -1.80 -3.32 -1.79", "B 3.21 2.49 1.68", "B -0.55 -4.02 1.68", "N 3.22 2.48 -1.77", "N -0.54 -4.03 -1.77"]}, "notes_on_the_results": {"doubts": ["The lowest form's or the saddle's largest moves, in the smaller cell and then in HSE06, add up to over 0.8 Å, so HSE06's value is less sure."]}, "warnings_in_any_run_including_those_set_aside": {"cutoff_below_recommended": "The cutoff of 420 eV is below the recommended 500 eV.", "neb_end_point": "The last end point has a residual force of 0.308 eV/Å, so the barrier from this end point is underestimated.", "neb_electronic_states": "The barrier may be based on energies from two different electronic states."}, "run_times": ["a first look at one charge, with several r²SCAN relaxations side by side, in our DFT code (129 atoms): 246 s on 16 vCPUs (AMD EPYC).", "a stretch of the search, which is many r²SCAN relaxations and elastic bands, in our DFT code, 2 runs (129 to 433 atoms): 1,836 to 2,765 s each on 16 vCPUs (AMD EPYC).", "r²SCAN single point, in our DFT code, 2 runs (129 atoms): 22 to 26 s each on 16 vCPUs (AMD EPYC).", "r²SCAN single point, at the higher cutoff and on the finer mesh, in our DFT code, 2 runs (433 atoms): 110 to 116 s each on 16 vCPUs (AMD EPYC).", "relaxations in r²SCAN and then in HSE06, in our DFT code (129 atoms): 78 s on 16 vCPUs (AMD EPYC).", "elastic bands in r²SCAN and then in HSE06, with their ends' relaxations, in our DFT code (129 atoms): 511 s on 16 vCPUs (AMD EPYC).", "HSE06 single point, in our DFT code (129 atoms): 35 s on 16 vCPUs (AMD EPYC).", "r²SCAN single points that test a closed shell against spin-polarised states, in our DFT code, 3 runs (129 to 433 atoms): 35 to 278 s each on 16 vCPUs (AMD EPYC)."]}